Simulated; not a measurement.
{"formula": "TiNi14Si", "space_group": "P4/mmm", "property": "magnetic moments under pressure", "method": {"name": "r²SCAN, from cells of slightly less and more volume with the shape and atoms relaxed, at 0 K", "program": "dft", "known_error": "In our tests of r²SCAN on three strongly magnetic metals, the net moment's fall with pressure was within 12% of the measured one in two of them, but three times too small in YFe₂, and in 29 crystals whose d ln m/d ln V was 1 or more, another meta-GGA found no magnetic order in half, and typically differed by a factor of two in the rest."}, "notes": ["The remaining notes are on the crystal's structure and ground state.", "r²SCAN can give a metal moments that are too large, or that the real one lacks, and can choose the wrong order."], "caution": "Some of these results are doubtful; see the notes after them.", "structure": {"cell": {"a": 4.953, "c": 6.997}, "sites": [["Ti", "1a", 0, 0, 0], ["Ni", "1b", 0, 0, 0.5], ["Ni", "1d", 0.5, 0.5, 0.5], ["Ni", "2e", 0, 0.5, 0.5], ["Ni", "2f", 0, 0.5, 0], ["Ni", "8r", 0.2533, 0.2533, 0.2523], ["Si", "1c", 0.5, 0.5, 0]], "relaxed_in": "r²SCAN", "starting_structure": "a calculated one from the Alexandria database"}, "values": {"log_moment_slope_with_log_volume": 1.54, "hydrostatic_bulk_modulus_GPa": 217}, "ground_state": {"method": "r²SCAN", "program": "dft", "energy_above_hull_meV_per_atom": 49, "magnetic_order": "ferromagnetic"}, "notes_on_the_results": {"notes": ["With 2% less and more volume (steps of 0.02 in ln V), and the shape and atoms relaxed, in the same magnetic order, the pressure changes by +4.54 and −4.13 GPa, which is a bulk modulus of 217 GPa. Each 1% of volume changes a by 0.35% and c by 0.30%.", "The integral of the spin density's size, which is 0.56 μB per atom, changes by −3.14% when squeezed and by +3.04% when stretched, so d ln m/d ln V is 1.54. The net moment changes by −0.180 and +0.170 μB per formula unit.", "Its elastic constants didn't settle whether the structure is mechanically stable, and these results are for it with its symmetry kept."]}, "run_times": {"this_property": ["r²SCAN relaxation in a fixed cell, 5 runs (16 atoms, 490 k-points, spin-polarised): from 15 s (1 step) to 26 s (3 steps) on 16 vCPUs (AMD EPYC), summing to 1.7 min."]}}